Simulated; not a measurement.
{"formula": "KCu2NbSe4", "space_group": "Ama2", "property": "point defect", "of": {"defect": "Ti on Nb's site"}, "method": {"name": "r²SCAN+rVV10 supercell at one k-point, searched from several starting structures in PBEsol, corrected for its size, and set against HSE06's band edges", "program": "VASP 6.6.1, with our DFT code for the band edges and the permittivity, and pydefect 0.10.1 for the correction", "known_error": "Twenty-four acceptors' levels were 0.26 eV from measured ones on average, and mostly too deep; formation energies were 0.5 eV off for Schottky and Frenkel pairs, nearly all in halides, and a like calculation of neutral oxygen vacancies was 0.8 eV off."}, "notes": ["Charges from +1 to −1 were calculated, in a supercell of 48 atoms whose images lie 9.5 Å apart. There, at one mean-value k-point, away from Γ, VASP relaxed nine defect structures with PBEsol, and then, with r²SCAN+rVV10, the best at each charge that the defect held. A relaxation stops, often at its first step in the second functional, once it is predicted to gain under 4 meV more in the first or 8 meV in the second, and that gain is counted. One that runs out of steps may have up to 50 meV left. The size correction (after Kumagai and Oba) uses a static permittivity of 8.4 to 14.1 by axis.", "Where Ti has a partly filled d or f shell, its levels are less sure, since r²SCAN misplaces such a shell.", "The remaining notes are on the crystal's structure and ground state.", "r²SCAN+rVV10 puts Cu's and Ag's filled d levels too high, so such a compound's gap is typically 0.6 to 1.1 eV too narrow, and can close."], "caution": "Some of these results are doubtful; see the notes after them.", "structure": {"cell": {"a": 7.62, "b": 18.814, "c": 5.639}, "sites": [["K", "4b", 0.25, 0.1822, 0], ["Cu", "4a", 0, 0, 0.2634], ["Cu", "4b", 0.25, 0.3929, 0.2453], ["Nb", "4b", 0.25, 0.3895, 0.7454], ["Se", "4b", 0.25, 0.2868, 0.4904], ["Se", "4b", 0.25, 0.4972, 0.4972], ["Se", "8c", 0.0089, 0.1076, 0.4964]], "relaxed_in": "r²SCAN+rVV10", "starting_structure": "a measured one from the Crystallography Open Database"}, "values": {"host_band_gap_eV": 2.21, "stable_charges": [0, -1], "transition_levels": [{"charges": "0/-1", "above_valence_band_eV": 0.16, "below_conduction_band_eV": 2.05, "kind": "probably a shallow acceptor"}], "formation_energy_with_fermi_level_at_valence_band_top_eV": {"0": 0.81, "-1": 0.97}, "formation_energy_with_fermi_level_in_mid_gap_eV": -0.13, "growth_for_these_energies": {"favours_the_defect": "most", "chemical_potentials_from_elements_at_0_K_eV": {"Ti": -3.8, "Nb": -3.08}, "in_equilibrium_with": ["solid Cu₃NbSe₄ from the Materials Project", "solid TiSe₂ from the Materials Project", "solid K₃CuNb₂Se₁₂ from the Materials Project", "solid K₂Cu₂TiSe₄ from our own calculations"]}, "unpaired_electrons": {"0": 1, "-1": 0}}, "ground_state": {"method": "r²SCAN+rVV10", "program": "our DFT code", "energy_above_hull_meV_per_atom": 0, "magnetic_order": "none"}, "notes_on_the_results": {"notes": ["Aligned by the mean electrostatic potential, HSE06's valence-band top lies 0.42 eV below r²SCAN+rVV10's, and its conduction-band bottom 0.21 eV above r²SCAN+rVV10's, whose gap is 1.59 eV with the supercell's settings. Unless it is said below, a deep level stays put while those edges move, so its depth changes by that edge's shift.", "At a charge of 0 the hole has a wide orbital made of the band's own states, so that hole's energy is counted from the valence-band top, and moves with it from r²SCAN to HSE06.", "At a charge of −1, it has 4 Se at 2.39 to 2.45 Å and 4 Cu at 2.81 Å, where Nb had 4 Se at 2.41 to 2.46 Å and 4 Cu at 2.82 Å. At a charge of 0, with one unpaired electron and 49% of the atoms' spin on four Cu and three Se, it has 4 Se at 2.37 to 2.45 Å and 4 Cu at 2.82 Å, where Nb had 4 Se at 2.41 to 2.46 Å and 4 Cu at 2.82 Å.", "The following capture's numbers are only for information, and aren't settled, since a carrier has a wide orbital, which so small a cell confines. At a charge of 0 the defect can capture an electron from the conduction-band bottom, which frees 2.05 eV. The atoms then move, by 0.9 amu^½ Å in mass-weighted distance, and give 0.10 eV to phonons, so the emission peaks at 1.95 eV. Of that relaxation, 0.09 eV is the correction for the cell's size, mostly for the ions' polarisation beyond it. The motion and its forces are only those within the cell. They relax too little within the cell for the phonons' energy to be told from noise, but by a classical estimate the band is 0.17 eV wide at half its height at 300 K. As it came, that energy is 29 meV, for a Huang–Rhys factor of 3.5, which is only for information. The two states' parabolas cross 9.3 eV up, which is the classical barrier to capture without light. Any error in HSE06's gap passes into these energies.", "With the Fermi level at the valence-band top, the formation energy is 0.99 eV at a charge of +1. By these runs that charge is never stable, and in a larger cell the defect may not keep it.", "With the Fermi level less than 1.24 eV below the conduction-band bottom its energy is below zero, so it would form until it had pushed the Fermi level back.", "The level (0/−1) is probably shallow, since nearly all of its depth is the correction for the cell's size. Only the nearest neighbours are listed, so longer bonds may be left out."]}, "run_times": {"this_property": ["Our DFT code, r²SCAN single point, 2 runs (16 atoms): 21 s (24 k-points) and 43 s (120 k-points) on 4 vCPUs (AMD EPYC).", "Our DFT code, r²SCAN single point with band energies (16 atoms, 24 k-points, bands at 50 k-points): 20 s on 16 vCPUs (AMD EPYC).", "Our DFT code, r²SCAN single point with band energies (16 atoms, 24 k-points, bands at 18 k-points): 38 s on 4 vCPUs (AMD EPYC).", "Our DFT code, HSE06 single point with band energies (16 atoms, 36 k-points, bands at 3 k-points): 4.2 min on 16 vCPUs (AMD EPYC).", "Our DFT code, r²SCAN single point with band energies (16 atoms, 48 k-points, bands at 4 k-points): 33 s on 4 vCPUs (Intel Xeon).", "Our DFT code, r²SCAN DFPT Γ-point phonons, permittivity and Born charges with their ground state (16 atoms, 48 k-points, further k-points of its own for the field's response): 1.9 min on 16 vCPUs (AMD EPYC).", "Our DFT code, r²SCAN DFPT Γ-point phonons with their ground state (16 atoms, 162 k-points): 2.4 min on 16 vCPUs (AMD EPYC).", "pydefect, finite-size charge corrections, 14 runs: 2 to 4 s each on 4 vCPUs (AMD EPYC), summing to 39 s.", "Its runs, timed or not, include those on the perfect crystal, and any on an element, but not those behind its hull of competing phases."]}}